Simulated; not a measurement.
{"formula": "LiSnF3", "space_group": "R3m", "property": "electric field gradients and quadrupole couplings", "method": {"name": "r²SCAN", "program": "dft", "known_error": "In our tests on 74 crystals, 83 quadrupole couplings of various elements lay typically 10% from the measured ones, and within 25% four times in five, though small ones can be far off."}, "notes": ["The gradients are for atoms at rest. Vzz is the tensor's principal value of largest size. A coupling is the size of eQVzz/h, for the isotope's tabulated quadrupole moment Q (Stone, IAEA, INDC(NDS)-0833, 2021).", "Spin–orbit coupling is left out, which can move the gradients at and beside Sn. In our tests it moved some heavy elements' by next to nothing, and Bi's in Bi₂Se₃ by over half.", "The remaining notes are on the crystal's structure and ground state.", "The gap of a halide in r²SCAN is typically 25 to 35% too narrow, by our tests."], "structure": {"cell": {"a": 5.704, "c": 7.127}, "sites": [["Li", "3a", 0, 0, 0], ["Sn", "3a", 0, 0, 0.4281], ["F", "9b", 0.1775, 0.8225, 0.8887]], "relaxed_in": "r²SCAN", "starting_structure": "a calculated one, made by putting other elements into a structure from the Materials Project or the Crystallography Open Database and relaxing it with the learned potential PET-OMat"}, "values": {"sites": {"Li": {"Vzz_1e21_V_per_m2": 0.096, "asymmetry": 0.0, "Vzz_axis": "along c", "isotope": "7Li", "quadrupole_coupling_size_MHz": 0.093, "highest_NQR_line_MHz": 0.046}, "Sn": {"Vzz_1e21_V_per_m2": -25.6, "asymmetry": 0.0}, "F": {"Vzz_1e21_V_per_m2": 5.7, "asymmetry": 0.13}}}, "ground_state": {"method": "r²SCAN", "program": "dft", "energy_above_hull_meV_per_atom": 17, "magnetic_order": "none"}, "run_times": {"this_property": ["r²SCAN single point with electric field gradients (5 atoms, 9×9×9 k-mesh): 9 s on 4 vCPUs (Intel Xeon)."]}}